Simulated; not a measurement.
{"subject": "Diffusion of one Sb adatom on bare TiN(111), ending in Ti", "series": ["Adatoms on bare TiN(111), ending in Ti, in which the adatom changes", "Sb adatoms on bare faces of compounds and semiconductors, in which the substrate changes"], "substrate": "The cell has Ti₄₈N₃₆O₁₂ and one adatom, in 10.35 × 10.35 Å at 120°, and is 23.7 Å high. The slab was cut from the bulk crystal, with 7 atomic layers, of which 4 are Ti. The lowest 3 are held at the bulk's places. A held layer of O covers its back. Its lattice constants are r²SCAN+rVV10's. This slab's lowest state is magnetic in r²SCAN+rVV10, and more weakly so in RPBE, which wasn't checked against a measurement. In rev-vdW-DF2 the slab's moments of over 0.3 μB are all parallel. The clean slab was relaxed in each semilocal method, also from one random shake, which found nothing lower by over 0.02 eV.", "method": {"rev-vdW-DF2": "Plane-wave PAW in the DFT code, with a cutoff of 510 eV (the middle of a smooth one), 3 × 3 k-points centred on Γ, Gaussian smearing of 0.15 eV extrapolated to zero, and a dipole correction. Spin is collinear, with a free moment. Each site and saddle is converged to 0.03 eV/Å on DFT's own forces, and each saddle's DFT curvature along its path is negative or nearly zero, unless a doubt says otherwise. Forces had an SCF tolerance of 1e-6 eV an atom, which is looser than the default. Each energy had the default, and the program's search for lower electronic states. In a magnetic slab that search keeps the order of the slab's moments.", "r²SCAN+rVV10": "Converged in the same way in the same cell, with a cutoff of 570 eV. rev-vdW-DF2's points didn't give its barriers, so it had a search of its own, from those paths.", "RPBE": "Converged in the same way in the same cell, with a cutoff of 510 eV. Its points began at rev-vdW-DF2's, and it had no search of its own for other sites or paths.", "search": "The learned potential PET-MAD-S v1.6.0 and then PET-OMAD-S v1.0.0, corrected to this case's 70 rev-vdW-DF2 points, proposed the structures. From 6 unlike places it found 4 sites and traced 4 paths between sites. Exchange with the surface's atoms isn't covered. Every energy here is DFT's, but which sites a saddle joins, and the stability of each point in other directions, rest on that corrected potential.", "left_out": "The energies have no zero-point or thermal part, and no spin–orbit coupling. The cell is neutral, and the surface has no defects but those named."}, "known_errors": ["Against 87 measured barriers on flat faces, mostly of metals, r²SCAN+rVV10's median error is 26% (0.08 eV), more often too high than too low, which misses our mark of 20%. Between cases that share an adatom or a substrate and differ by over 0.1 eV, it has the right order in 169 of 186 pairs, with a mean error of 47% of the mean difference. The measurements have errors too, and those of different laboratories sometimes differ severalfold. Only 9 of them aren't on metals (Ge(001), Si(001), TiO2(110), graphene), and there the median error is 31% (0.09 eV), or 26% in PBEsol.", "Against 26 measured adsorption energies of metal atoms, nearly all on metals, r²SCAN+rVV10's median error is 26% (0.53 eV; always guessing the measured median gives 15%), and it binds too strongly in 21. That misses our mark of 10%.", "A harder search from other starts, begun on another potential, was made for 19 random cases of this sort (4 slower ones, on the less symmetric faces above all, had not ended, and may do worse). It changed 1 of 18 barriers by over 0.03 eV (+0.12 eV), and 3 more had a value in only one of the searches. Rearranged structures are only met by chance, and it met one over 0.1 eV below the usual search's lowest in 4 of those cases. In one its lowest site was 0.1 eV (3%) lower.", "Thicker or wider slabs of this sort weren't tried with an adatom."], "meanings": "An adsorption energy is from the clean slab and the free atom, and is negative where the atom binds. A barrier for hopping is the highest saddle on the lowest route that was found from the adatom's lowest site to a copy of it, less that site's energy. A structure counts as rearranged, and not as a site, if an atom of the slab has left its place, or if the adatom lies over 2 Å below where it would touch the slab from above (by covalent radii).", "doubts": ["Some of these results are doubtful; see the notes after them."], "energies_eV": {"barrier for hopping, in the easiest direction": {"rev-vdW-DF2": 0.087, "r²SCAN+rVV10": 0.14, "RPBE": 0.093}, "adsorption energy": {"rev-vdW-DF2": -4.877, "r²SCAN+rVV10": -4.831, "RPBE": -4.16}}, "agreement_between_methods": ["The barrier for hopping spans 0.053 eV among these 3 methods, or 50% of their mean size.", "The adsorption energy spans 0.717 eV among these 3 methods, or 16% of their mean size.", "They agree on the sign of each energy that more than one of them gives."], "rates_per_second": {"about": "At 25, 100, 250 and 400 °C, for crossing one copy of that saddle from the site that its barrier counts from, by transition-state theory with no tunnelling or recrossing. Every method takes rev-vdW-DF2's prefactors, which treat the adatom alone, on a held slab, as a quantum harmonic oscillator. The prefactors haven't been checked against measurements, and an error of 0.1 eV in a barrier changes a rate 49-fold at 25 °C and 5.6-fold at 400 °C.", "hopping, in the easiest direction": {"prefactor": "1.2e12, 1.2e12, 1.2e12, 1.2e12 (from vibrations of 1.5, 1.5 and 4.4 THz at the site, and 1.9 and 4.4 THz across the saddle)", "note": "The barrier is under 3 kT from 100 °C in rev-vdW-DF2 and RPBE, and from 400 °C in r²SCAN+rVV10. The motion is then no longer by separate hops, and the rate is only a scale.", "rev-vdW-DF2": "4.2e10, 8.3e10, 1.8e11, 2.8e11", "r²SCAN+rVV10": "5.3e9, 1.6e10, 5.6e10, 1.1e11", "RPBE": "3.3e10, 6.9e10, 1.6e11, 2.5e11", "fastest_over_slowest": "7.9, 5.2, 3.2, 2.5"}}, "routes_in_rev-vdW-DF2": {"barrier for hopping, in the easiest direction": "Routes of this height span the whole plane. On the corrected potential one of them has 5 moves, of 0.6, 0.6, 0.9, 0.6 and 0.6 Å, and advances by (0.0, -3.0) Å."}, "sites_and_saddles_in_rev-vdW-DF2": {"lowest site": {"nearest_neighbours_A": "1 Ti at 2.78, 2 Ti at 2.79", "height_over_the_clean_slab's_outermost_atom_A": 2.18, "most_displaced_atom_of_the_slab": "Ti, by 0.03 Å", "adatom's_Bader_charge_e": -0.94, "adatom's_Hirshfeld_moment_muB_along_the_top_layer's": -0.02, "change_in_the_work_function_eV": 0.17, "atoms_around_the_adatom_A": "Sb 0.00 0.00 0.00; Ti -1.73 0.00 -2.18; Ti 0.87 -1.50 -2.18; Ti 0.87 1.50 -2.18; N -0.86 -1.49 -3.29; N -0.86 1.49 -3.29; N 1.73 0.00 -3.30; Ti -1.71 -2.96 -2.16; Ti -1.71 2.97 -2.16; Ti 3.43 0.00 -2.16"}, "saddle of the hop": {"energy_over_the_lowest_site_eV": 0.087, "nearest_neighbours_A": "2 Ti at 2.73, 1 Ti at 2.96", "height_over_the_clean_slab's_outermost_atom_A": 2.18, "most_displaced_atom_of_the_slab": "N, by 0.06 Å", "adatom's_Bader_charge_e": -0.89, "adatom's_Hirshfeld_moment_muB_along_the_top_layer's": -0.01, "change_in_the_work_function_eV": 0.17, "adatom's_rough_share_of_the_motion_along_the_path": 0.97, "atoms_around_the_adatom_A": "Sb 0.00 0.00 0.00; Ti -1.03 -1.22 -2.22; Ti 1.57 0.28 -2.22; Ti -1.00 1.74 -2.18; N -0.16 0.27 -3.35; Ti 1.56 -2.71 -2.16"}}, "in_the_other_searches": {"r²SCAN+rVV10": {"lowest site": {"nearest_neighbours_A": "2 Ti at 2.72, 1 Ti at 2.92", "size_of_the_adatom's_moment_muB": 0.0}, "saddle of the easiest hop": {"nearest_neighbours_A": "1 Ti at 2.67, 2 Ti at 2.86", "size_of_the_adatom's_moment_muB": 0.01}}}, "clean_surface": {"work_function_eV": {"rev-vdW-DF2": 4.71, "r²SCAN+rVV10": 4.57, "RPBE": 4.34}, "top_layer's_d_band_centre_from_the_Fermi_level_eV": {"rev-vdW-DF2": {"Ti": 1.06}}, "largest_Hirshfeld_moment_of_an_atom_muB": {"rev-vdW-DF2": 0.62, "r²SCAN+rVV10": 0.79, "RPBE": 0.7}}, "free_atom": {"moment_muB": {"rev-vdW-DF2": 3.0, "r²SCAN+rVV10": 3.0, "RPBE": 3.0}}, "notes_on_the_results": {"doubts": ["The search in rev-vdW-DF2 ended with a site or path that DFT hadn't converged and that might change a barrier.", "For the lowest site and saddle of the hop, the program warned in rev-vdW-DF2 that it couldn't confirm the electronic state as the lowest.", "For the saddle of the hop, the program warned in r²SCAN+rVV10 that it couldn't confirm the electronic state as the lowest.", "For the lowest site and saddle of the hop, the program warned in RPBE that it couldn't confirm the electronic state as the lowest."]}, "run_times": ["r²SCAN+rVV10 relaxation of a clean slab (96 atoms): 1,383 s on 16 vCPUs (AMD EPYC).", "rev-vdW-DF2 relaxation of a clean slab, 2 runs (96 atoms): 55 to 459 s each on 16 vCPUs (AMD EPYC).", "search for sites and paths on the learned potential PET-MAD-S v1.6.0 (97 atoms): 160 s on 8 vCPUs (AMD EPYC).", "rev-vdW-DF2 single points that steer the search in the DFT code, 4 runs (97 atoms): 135 to 177 s each on 16 vCPUs (AMD EPYC, Intel Xeon).", "search for sites and paths on the learned potential PET-OMAD-S v1.0.0, corrected to the DFT points so far, 11 runs (97 atoms): 151 to 477 s each on 8 vCPUs (AMD EPYC).", "rev-vdW-DF2 points that settle a minimum, and its search for lower states, in the DFT code, 3 runs (97 atoms): 681 to 2,143 s each on 16 vCPUs (AMD EPYC, Intel Xeon).", "rev-vdW-DF2 points that settle a saddle, and its search for lower states, in the DFT code, 5 runs (97 atoms): 3,269 to 3,921 s each on 16 vCPUs (AMD EPYC, Intel Xeon).", "rev-vdW-DF2 single point of a clean slab, with the search for lower states, in the DFT code (96 atoms): 538 s on 16 vCPUs (AMD EPYC).", "rev-vdW-DF2 states of a free atom in the DFT code (1 atoms): 109 s on 8 vCPUs (Intel Xeon).", "rev-vdW-DF2 single points for the adatom's vibrations in the DFT code, 2 runs (97 atoms): 655 to 658 s each on 16 vCPUs (Intel Xeon 6975P-C).", "r²SCAN+rVV10 single point of a clean slab, with the search for lower states, in the DFT code (96 atoms): 1,180 s on 16 vCPUs (AMD EPYC).", "r²SCAN+rVV10 states of a free atom in the DFT code (1 atoms): 58 s on 8 vCPUs (AMD EPYC).", "r²SCAN+rVV10 points that settle a saddle, and its search for lower states, in the DFT code (97 atoms): 2,024 s on 32 vCPUs (Intel Xeon).", "r²SCAN+rVV10 points that settle a minimum, and its search for lower states, in the DFT code, 2 runs (97 atoms): 1,479 to 3,705 s each on 32 vCPUs (AMD EPYC, Intel Xeon).", "r²SCAN+rVV10 single points that steer the search in the DFT code (97 atoms): 581 s on 16 vCPUs (Intel Xeon 6975P-C).", "r²SCAN+rVV10 points that settle a minimum, and its search for lower states, in the DFT code (97 atoms): 2,262 s on 16 vCPUs (Intel Xeon).", "r²SCAN+rVV10 points that settle a saddle, and its search for lower states, in the DFT code, 2 runs (97 atoms): 9,772 to 11,807 s each on 16 vCPUs (AMD EPYC, Intel Xeon).", "r²SCAN+rVV10 points that settle a saddle, and its search for lower states, in the DFT code, 2 runs (97 atoms): 181 to 399 s each on one H100.", "r²SCAN+rVV10 points that settle a minimum, and its search for lower states, in the DFT code, 2 runs (97 atoms): 121 to 151 s each on one H100.", "RPBE relaxation of a clean slab, 2 runs (96 atoms): 45 to 466 s each on 16 vCPUs (AMD EPYC).", "RPBE single point of a clean slab, with the search for lower states, in the DFT code (96 atoms): 516 s on 16 vCPUs (AMD EPYC).", "RPBE states of a free atom in the DFT code (1 atoms): 24 s on 8 vCPUs (Intel Xeon).", "RPBE points that settle a saddle, and its search for lower states, in the DFT code (97 atoms): 10,284 s on 16 vCPUs (Intel Xeon).", "RPBE points that settle a minimum, and its search for lower states, in the DFT code, 2 runs (97 atoms): 989 to 6,635 s each on 16 vCPUs (Intel Xeon)."]}